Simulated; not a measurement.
{"formula": "CrMnB2", "space_group": "Amm2", "property": "altermagnetism and spin splitting", "method": {"name": "r²SCAN", "program": "dft", "known_error": "Its classing of a given order agreed with a second analysis for all 137 antiferromagnets in our tests, so it is as sure as the calculated order and structure."}, "notes": ["In the calculated order, spins are opposed in all of the Mn–Mn pairs at 2.91 Å and in none at 2.98 Å. The real crystal's pattern can be another.", "The remaining notes are on the crystal's structure and ground state.", "r²SCAN puts the magnetic metals Cr, Fe and Co too low in energy beside many of their compounds, so one that has been made can seem unstable, most of all where that element is among its competing phases.", "r²SCAN can give a metal moments that are too large, or that the real one lacks, and can choose the wrong order."], "structure": {"cell": {"a": 2.908, "b": 2.979, "c": 7.732}, "sites": [["Cr", "2a", 0, 0, 0], ["Mn", "2b", 0.5, 0, 0.2867], ["B", "2a", 0, 0, 0.7091], ["B", "2b", 0.5, 0, 0.5757]], "relaxed_in": "r²SCAN", "starting_structure": "a calculated one from the Materials Project"}, "values": {"is_altermagnet": false, "largest_spin_moment_within_a_sphere_μB": 2.35}, "ground_state": {"method": "r²SCAN", "program": "dft", "energy_above_hull_meV_per_atom": 11, "magnetic_order": "antiferromagnetic"}, "notes_on_the_results": {"notes": ["It isn't an altermagnet, since a translation takes one spin's atoms to the other's, which makes the two spins' bands the same at every k-point. None of the orders that were searched is one."]}}